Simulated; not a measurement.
{"formula": "La3MgAg4", "space_group": "P4/mmm", "property": "plasma frequency and Fermi velocity", "method": {"name": "r²SCAN", "program": "The DFT code and BoltzTraP2 26.3.1", "known_error": "In our tests on 28 metals, its plasma frequencies missed the measured ones by 13% in the median and were mostly too high, most of all in the magnets Fe and FeSn, at 1.7 and 2.6 times the measured."}, "notes": ["BoltzTraP2 interpolated the bands from 637 irreducible k-points. The sums over the Fermi surface are at 300 K, without spin–orbit coupling. The plasma frequency is Drude's, unscreened. All electrons are taken to have one mean free path λ, which isn't calculated. Correlations that make electrons heavier are left out.", "These are the figures of the magnetic order that is given, and can change much with that order."], "caution": "The crystal's structure or ground state is in some doubt; see the notes after the results.", "values": {"plasma_frequency_eV": 4.36, "rms_fermi_velocity_1e5_m_per_s": 4.84, "resistivity_times_mean_free_path_1e-16_ohm_m2": 13.3, "lowest_plasma_frequency_eV": 3.79, "highest_plasma_frequency_eV": 4.62, "resistivity_times_mean_free_path_along_best_axis_1e-16_ohm_m2": 11.7, "resistivity_times_mean_free_path_along_worst_axis_1e-16_ohm_m2": 18.1, "spin_polarisation_of_current_percent": -2}, "structure": {"cell": {"a": 3.643, "c": 15.261}, "sites": [["La", "1a", 0, 0, 0], ["La", "2g", 0, 0, 0.2665], ["Mg", "1b", 0, 0, 0.5], ["Ag", "2h", 0.5, 0.5, 0.1326], ["Ag", "2h", 0.5, 0.5, 0.4037]], "relaxed_in": "r²SCAN", "starting_structure": "a calculated one from the Alexandria database"}, "ground_state": {"method": "r²SCAN", "program": "dft", "energy_above_hull_meV_per_atom": 69, "magnetic_order": "ferromagnetic", "kind_of_order_is_decided_in_this_method": false}, "notes_on_the_results": {"notes": ["The plasma frequency is 4.62 eV in the ab plane and 3.79 along c, with a root mean square of 4.36.", "The resistivity times λ is 11.7 × 10⁻¹⁶ Ω m² in the ab plane and 18.1 along c, with a harmonic mean of 13.3.", "The mean plasma frequency is 3.06 eV for the majority spin and 3.11 eV for the minority spin, which add in squares. In these sums the two spins have 0.42 and 0.36 states per eV and atom, with root-mean-square velocities of 4.62 and 5.09 × 10⁵ m/s. With one relaxation time, the current's spin polarisation is 2%, in favour of the minority spin.", "The remaining notes are on the crystal's structure and ground state.", "The magnetic order is undecided, since the lowest states are too close to rank with confidence. DFT often gives a metal weak moments that the real one lacks, so this one's may not be real."]}, "run_times": {"this_property": ["r²SCAN single point with band energies, 7 runs (8 atoms, 484 k-points, spin-polarised): from 25 s (bands at 56 k-points) to 47 s (bands at 320 k-points) on 16 vCPUs (Intel Xeon), summing to 4.3 min.", "BoltzTraP2, band interpolation and Boltzmann transport, 4 runs (8 atoms): from 7 s (12 bands, 56 irreducible k-points) to 11 s (14 bands, 637 irreducible k-points) on 4 vCPUs (AMD EPYC), summing to 35 s.", "Together these used 72 vCPU-minutes."]}}